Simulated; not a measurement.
{"series": "HCl* → Cl* + H* on γ-TiAl(110)", "what_changes": "the layer that covers the face", "about": "These values are gathered from the members' own records, and the series may have further members that aren't given here. A pair of members is compared in the methods that have both. The methods disagree on it if two put it in opposite orders, each by more than any stated margin, and it's otherwise too close to tell if one is within that margin. Signs are counted likewise. A percentage is null where the mean size is within the margin. Agreement between methods doesn't show that they're right.", "quantities": [{"quantity": "the top above the free molecule, in eV", "methods_and_checks": ["Plane-wave PAW DFT. rev-vdW-DF2 made the structures and vibrations, from starts that learned potentials proposed, and r²SCAN+rVV10, optB88-vdW and RPBE are single points on those structures. optB88-vdW is close kin to rev-vdW-DF2, so their agreement shows little. RPBE has no dispersion, so it binds large fragments too weakly, to the slab and to each other. A star marks what is adsorbed. Energies are electronic, with no zero-point energy unless they say so. PET-MAD ran with D3 dispersion. A covered cell keeps its whole layer, and no barrier to getting through that is counted. Against 15 barriers of small molecules on Ru, Rh, Ir and NiAl, derived from measurements (three are those of functionals that match molecular beams, one of them RPBE), the mean absolute error was 0.41 eV (46% of the mean size) in rev-vdW-DF2, 0.50 (55%) in r²SCAN+rVV10, 0.35 (39%) in optB88-vdW and 0.16 (18%) in RPBE. On average rev-vdW-DF2 put the 7 from the gas 0.56 eV (77%) too low, the 5 splittings on the surface 0.29 eV (31%) too low and the 3 recombinations 0.28 eV (22%) too high. In rev-vdW-DF2, 29 differences between them of over 0.2 eV (0.87 on average) were 58% off, and 86% had the right sign. So rev-vdW-DF2 missed our pass mark (0.2 eV and 25%, with differences under 50% off and 85% right in sign). RPBE met it. Trends between faces are barely tested. No measured case had a halogen, a precursor or a large ligand, or was on Mo or a silicide. That check is of clean faces. Among spectators only two values were checked, water's binding among O on Ru and CO's barrier to burning among O on Rh (with 0.44 of a layer, against the measured 0.5), and the mean absolute error was 0.18 eV (20% of the mean size) in rev-vdW-DF2, 0.33 (37%) in r²SCAN+rVV10, 0.18 (21%) in optB88-vdW and 0.27 (30%) in RPBE. These are too few for a pass."], "members": [{"member": "none", "rev-vdW-DF2": -0.19, "r²SCAN+rVV10": -0.17, "optB88-vdW": -0.19, "RPBE": 0.14}, {"member": "Cl*, 15 in the cell, or 11.0 a nm²", "note": "Its own record lists doubts. ", "r²SCAN+rVV10": 0.32, "optB88-vdW": 0.31, "RPBE": 1.05}]}]}